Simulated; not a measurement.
{"formula": "Zn2AlO2N", "space_group": "Cmc2_1", "property": "electronic permittivity and Born charges", "method": {"name": "HSE06 perturbation theory, with the ions held, on the structure from r²SCAN", "program": "dft", "known_error": "In our tests of HSE06 on 19 crystals without moments, the electronic permittivity was typically 2% from the measured one, and at worst 35% too low."}, "notes": ["Those differ slightly, which adds to the error of any difference between the runs, and can by itself fail a check.", "The indices and the reflectance, at normal incidence, hold well below the gap and above the vibrations, and the polarisability is by Clausius and Mossotti's relation. A single permittivity is a mean over directions, and the single index and the reflectance follow from the mean electronic permittivity. The principal indices are listed lowest first, and the birefringence is their spread.", "Tensors have x along a and y in the plane of a and b, and a Born tensor is that of the atom at its site's listed position, with a row for each direction of the field.", "The structure's stability wasn't tested in HSE06.", "The remaining notes are on the crystal's structure and ground state.", "The gap of an oxide of Zn, Cd, In or tetravalent Sn in r²SCAN is often half the real one."], "caution": "Some of these results are doubtful; see the notes after them.", "structure": {"cell": {"a": 9.463, "b": 5.531, "c": 5.169}, "sites": [["Zn", "8b", 0.1594, 0.1751, 0], ["Al", "4a", 0, 0.3406, 0.4963], ["O", "8b", 0.1551, 0.1761, 0.6045], ["N", "4a", 0, 0.3548, 0.1405]], "relaxed_in": "r²SCAN", "starting_structure": "a calculated one from the Alexandria database"}, "values": {"electronic_permittivity": 3.86, "refractive_index": 1.96, "principal_refractive_indices": [1.958, 1.959, 1.976], "birefringence": 0.018, "reflectance_below_the_gap": 0.106, "electronic_polarisability_Å3_per_formula_unit": 7.88, "electronic_permittivity_tensor": [[3.83, 0, 0], [0, 3.84, 0], [0, 0, 3.91]], "born_charges_e": [{"site": "Zn", "mean": 2.05, "tensor": [[2.09, -0.07, -0.03], [-0.01, 2.02, 0.02], [0.03, -0.02, 2.04]]}, {"site": "Al", "mean": 2.53, "tensor": [[2.29, 0, 0], [0, 2.57, 0.13], [0, -0.09, 2.75]]}, {"site": "O", "mean": -2.2, "tensor": [[-2.28, 0.12, -0.03], [0.14, -2.17, 0], [-0.04, 0.04, -2.16]]}, {"site": "N", "mean": -2.24, "tensor": [[-1.92, 0, 0], [0, -2.28, 0.06], [0, 0.08, -2.52]]}]}, "ground_state": {"method": "r²SCAN", "program": "dft", "energy_above_hull_meV_per_atom": 10, "magnetic_order": "none"}, "notes_on_the_results": {"notes": ["The field's k-mesh was a little too coarse. So HSE06's response is corrected by two thirds of the change that r²SCAN shows from that mesh to a converged one, since HSE06's electronic permittivity changed by about that share in our tests. Uncorrected, the mean electronic permittivity is 3.82."]}, "run_times": {"this_property": ["HSE06 single point (12 atoms, 36 k-points): 11 s on 16 vCPUs (AMD EPYC).", "HSE06 DFPT permittivity and Born charges with their ground state (12 atoms, 36 k-points): 8.0 min on 16 vCPUs (AMD EPYC).", "r²SCAN DFPT permittivity and Born charges with their ground state (12 atoms, 36 k-points): 76 s on 4 vCPUs (AMD EPYC).", "r²SCAN DFPT permittivity and Born charges with their ground state (12 atoms, 120 k-points, further k-points of its own for the field's response): 18 s on 16 vCPUs (AMD EPYC).", "Together these used 2.3 vCPU-hours."]}}